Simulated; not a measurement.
{"formula": "Rb3Ac(BO3)2", "space_group": "P-3m1", "property": "electric field gradients and quadrupole couplings", "method": {"name": "r²SCAN", "program": "dft", "known_error": "In our tests on 74 crystals, 83 quadrupole couplings of various elements lay typically 10% from the measured ones, and within 25% four times in five, though small ones can be far off."}, "notes": ["The gradients are for atoms at rest. Vzz is the tensor's principal value of largest size. A coupling is the size of eQVzz/h, for the isotope's tabulated quadrupole moment Q (Stone, IAEA, INDC(NDS)-0833, 2021). A site's number counts its element's sites in the structure's order.", "We haven't compared a gradient at Ac with measurement, so the known error doesn't cover it.", "The values leave out spin–orbit coupling.", "The remaining notes are on the crystal's structure and ground state.", "The gap in r²SCAN is typically 20 to 30% too narrow, by our tests."], "values": {"sites": {"Rb1": {"Vzz_1e21_V_per_m2": -5.67, "asymmetry": 0.0, "isotope": "87Rb", "quadrupole_coupling_size_MHz": 18.3, "highest_NQR_line_MHz": 9.16}, "Rb2": {"Vzz_1e21_V_per_m2": 11.7, "asymmetry": 0.0, "isotope": "87Rb", "quadrupole_coupling_size_MHz": 37.6, "highest_NQR_line_MHz": 18.8}, "Ac": {"Vzz_1e21_V_per_m2": -5.41, "asymmetry": 0.0}, "B": {"Vzz_1e21_V_per_m2": 2.67, "asymmetry": 0.0, "Vzz_axis": "along c", "isotope": "11B", "quadrupole_coupling_size_MHz": 2.62, "highest_NQR_line_MHz": 1.31}, "O": {"Vzz_1e21_V_per_m2": -5.97, "asymmetry": 0.61, "isotope": "17O", "quadrupole_coupling_size_MHz": 3.69, "highest_NQR_line_MHz": 1.04}}}, "structure": {"cell": {"a": 5.824, "c": 7.253}, "sites": [["Rb", "1a", 0, 0, 0], ["Rb", "2d", "1/3", "2/3", 0.2296], ["Ac", "1b", 0, 0, 0.5], ["B", "2d", "1/3", "2/3", 0.7121], ["O", "6i", 0.1958, 0.8042, 0.7121]], "relaxed_in": "r²SCAN", "starting_structure": "a calculated one from the Alexandria database"}, "ground_state": {"method": "r²SCAN", "program": "dft", "energy_above_hull_meV_per_atom": 0, "magnetic_order": "none"}, "notes_on_the_results": {"notes": ["By Löwdin's projections, B's p orbital along the axis of Vzz holds 0.59 electrons, and the two across it 0.65 each on average. These counts move charge from anions to cations, so they compare only between sites with like neighbours, and to about 0.03 electron. In our tests an imbalance of under 0.2 electron followed the gradient poorly."]}, "run_times": {"this_property": ["r²SCAN single point with electric field gradients (12 atoms, 240 k-points): 16 s on 4 vCPUs (Intel Xeon).", "r²SCAN single point (12 atoms, 240 k-points): 31 s on 4 vCPUs (Intel Xeon).", "Together these used 3.1 vCPU-minutes."]}}